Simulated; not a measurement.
{"material": "Pt₂Si on InAlP₂(110)", "family": "semiconductors under one contact", "design": {"semiconductor": "InAlP2", "face": "(110)", "contact": "Pt2Si"}, "name": "Pt₂Si on InAlP₂(110)", "semiconductor": "InAlP2", "semiconductor_face": "(110)", "contact": "Pt2Si", "contact_structure": "ThH₂ type", "contact_space_group": "I4/mmm", "spin": "none, so any magnetic order is left out", "terminating_element": null, "segregated_element": null, "method": "Periodic cells of alternating semiconductor and contact, each with two interfaces and its own orientation of the contact, which takes the strain. The learned potential PET-MAD chose each cell's endings and arrangement. Our DFT code then relaxed all but the semiconductor's middle in r²SCAN (PAW, 480 eV). A barrier joins r²SCAN's Fermi level to the bulk's HSE06 band edges through the electrostatic potential in that middle, with spin–orbit coupling in the valence edge. It and the interface energy are means of the cell's two interfaces. The interface energy is against the bulk semiconductor and the strained contact, whose strain energy is the learned potential's, at the chemical potentials given, which are in the middle of any range that is left free, and against the pure element for any added atoms. That with no reservoir has each cell at the potentials that favour it least, of those that the two crystals allow with the difference between the two mixed elements held as given. A relaxation has settled once its forces are under 0.12 eV/Å and the next step promises under 0.03 eV, or once they are under 0.35 eV/Å and two steps have gained under 0.03 eV.", "check_against_measurements": {"summary": "The calculated electron barriers were compared with 84 published values, for cleanly laid metals and a few silicides on 16 semiconductors, and their difference between two semiconductors under one contact was 0.42 eV off (root mean square), or 0.38 eV without two partly finished cases. Diamond, SiC, GaN and ZnO were then set aside, as their barriers had been 0.6 to 1.2 eV off in separate checks of changing the contact, and on the other eleven it was 0.30 eV off, against 0.58 eV for predicting none, with barriers that were 0.16 eV too low on average, and nearly 0.4 eV on ZnS, ZnTe and CdTe. The difference between two contacts on one III–V crystal was worse than predicting none, and so was that between two nitrides or other such compounds on Si or Ge. On Ge, counting a later comparison, six of the seven contacts that were calculated under 0.35 eV measure 0.49 to 0.60. The ordered alloys, InAs, GaSb, AlSb, AlP, BP, BAs, BeTe, CdSe, the polar faces of CdS, compound contacts on any of these but Si and Ge, hole barriers, interface energies and the effect of changing the face are unchecked.", "properties": {"electron barrier": {"bar": "missed, with an error in a change of 0.42 eV, against a bar of 0.40 and 1.50 for predicting no change, once two partly finished cases are counted", "least_change_taken_as_resolved": "0.45 eV"}}, "failed": {"a barrier's change between two contacts on one III–V crystal": "an error in a change of 0.22 eV, against a bar of 0.40 and 0.17 for predicting no change", "a barrier's change between two nitrides or other such compounds on Si or Ge": "an error in a change of 0.36 eV, against a bar of 0.40 and 0.26 for predicting no change"}}, "notes": ["every interface is clean and at 0 K; the search lets the outer 3 to 4 Å of each crystal mix, which for a reactive metal can take up most or all of the contact, as that may be only 11 Å thick", "the search is short and can miss the lowest arrangement, and the barriers have no image lowering or band bending", "the k-mesh is shifted to leave out the zone's centre, so states at a band's very edge aren't sampled; a negative barrier means that the Fermi level lies in the band, and its size is rough", "VASP supplied the band edges' small steps from the k-mesh to the true extrema, and the spin–orbit shift", "the two mixed elements' chemical potentials differ as the energies of formation of InP and AlP do, or as nearly as the contact allows", "InAlP₂ is an ordered crystal, which stands for the alloy with equal parts"], "caution": "Some of these results are doubtful; see the notes after them.", "electron_barrier_eV": 1.04, "hole_barrier_eV": 1.19, "hse06_band_gap_eV": 2.23, "interface_energy_J_per_m2": 0.64, "interface_energy_with_no_reservoir_J_per_m2": 1.21, "values_are": "means over the cells", "cells_without_a_result": 0, "barrier_standard_error_eV": 0.11, "barrier_standard_error_is": "from the difference between a cell's two interfaces", "chemical_potentials_against_the_elements_eV": {"In": -0.36, "Al": -1.1, "P": -0.36, "Pt": -0.58, "Si": -1.16}, "cells": [{"contact_face": "(100)", "contact_strains_percent": [1.8, -4.5], "area_angstrom2": 45.7, "formula": "Al16In14P26Pt28Si11", "electron_barrier_eV": 1.07, "hole_barrier_eV": 1.16, "interface_energy_J_per_m2": 0.48, "rough_electron_barriers_at_the_semiconductors_upper_and_lower_faces_from_the_field_in_its_middle_eV": [1.34, 0.81], "k_mesh": [4, 4, 1], "largest_force_eV_per_angstrom": 0.05, "relaxation_settled": true, "thickest_mixed_layer_angstrom": 0.2, "contact_atoms": 39, "contact_atoms_over_3.6_angstrom_from_the_semiconductors": 21, "structure_from_the_learned_potential": {"lattice_angstrom": [[4.012, 5.692, 0.0], [-4.012, 5.692, 0.0], [-2.014, 0.847, 40.961]], "species": ["Si", "Si", "Pt", "Pt", "Pt", "Pt", "Pt", "Pt", "Pt", "Pt", "Al", "In", "In", "P", "P", "P", "P", "Al", "Al", "In", "In", "P", "P", "Al", "P", "Al", "P", "In", "In", "P", "P", "Al", "P", "Al", "P", "In", "In", "P", "P", "Al", "P", "Al", "P", "In", "In", "P", "P", "Al", "P", "Al", "P", "P", "P", "In", "In", "Al", "Al", "P", "P", "P", "P", "In", "In", "Al", "Al", "Pt", "Pt", "Al", "Pt", "Pt", "Si", "Pt", "Pt", "Pt", "Si", "Si", "Pt", "Pt", "Pt", "Pt", "Pt", "Si", "Si", "Pt", "Pt", "Pt", "Pt", "Si", "Si", "Pt", "Pt", "Pt", "Pt", "Si", "Si"], "cartesian_positions_angstrom": [[-0.034, 10.467, -15.806], [0.048, 4.775, -15.807], [-1.998, 6.215, -15.83], [2.014, 6.211, -15.814], [-1.999, 3.338, -15.796], [2.014, 3.338, -15.784], [0.026, 6.246, -13.79], [-0.016, 0.554, -13.788], [0.01, 3.365, -13.726], [0.0, 9.055, -13.725], [-2.0, 4.821, -13.622], [-2.0, 7.639, -12.528], [2.013, 7.707, -12.479], [0.886, 4.817, -12.115], [3.141, 4.817, -12.114], [-1.999, 6.828, -10.111], [2.012, 7.138, -9.977], [0.124, 5.694, -9.967], [-0.111, 11.387, -9.966], [-2.003, 8.44, -8.102], [2.009, 8.634, -7.966], [-0.054, 10.071, -8.006], [0.062, 4.378, -8.005], [-4.012, 5.692, -6.018], [-2.006, 6.986, -6.018], [0.0, 5.692, -6.018], [2.006, 6.986, -6.018], [2.006, 2.846, -4.012], [-2.006, 2.846, -4.012], [0.0, 10.09, -4.012], [0.0, 4.398, -4.012], [-4.012, 5.692, -2.006], [-2.006, 6.986, -2.006], [0.0, 5.692, -2.006], [2.006, 6.986, -2.006], [2.006, 2.846, 0.0], [-2.006, 2.846, 0.0], [0.0, 10.09, 0.0], [0.0, 4.398, 0.0], [-4.012, 5.692, 2.006], [-2.006, 6.986, 2.006], [0.0, 5.692, 2.006], [2.006, 6.986, 2.006], [2.006, 2.846, 4.012], [-2.006, 2.846, 4.012], [0.0, 10.09, 4.012], [0.0, 4.398, 4.012], [-4.012, 5.692, 6.018], [-2.006, 6.986, 6.018], [0.0, 5.692, 6.018], [2.006, 6.986, 6.018], [-0.004, 4.364, 7.971], [-0.004, 10.064, 7.979], [-2.008, 8.505, 8.088], [1.998, 8.505, 8.087], [-0.006, 5.654, 9.954], [-0.006, 11.356, 9.965], [1.995, 6.947, 10.112], [-2.005, 6.947, 10.112], [-0.009, 4.248, 11.824], [-0.009, 9.984, 11.857], [1.978, 8.409, 12.264], [-2.0, 8.41, 12.265], [-0.009, 5.455, 13.84], [-0.01, 11.248, 13.848], [1.913, 7.01, 14.713], [-1.946, 7.01, 14.714], [-0.013, 2.725, 15.011], [-2.064, 4.221, 15.032], [2.04, 4.22, 15.032], [-0.013, 8.466, 15.167], [-0.008, 7.031, 17.084], [-0.007, 1.331, 17.094], [-0.008, 4.203, 17.112], [-2.013, 5.646, 16.987], [1.998, 5.646, 16.988], [-0.008, 9.895, 17.142], [-2.009, 4.21, 19.104], [1.999, 4.21, 19.104], [1.995, 7.044, 19.094], [-2.002, 7.044, 19.095], [-0.004, 2.78, 19.078], [-0.004, 8.469, 19.108], [-0.002, 1.365, 21.101], [-0.002, 7.05, 21.125], [-0.002, 9.89, 21.122], [-0.002, 4.2, 21.119], [-2.01, 5.627, 21.116], [2.006, 5.627, 21.116], [-2.016, 4.199, 23.134], [2.014, 4.199, 23.135], [2.019, 7.046, 23.123], [-2.02, 7.046, 23.122], [-0.001, 2.804, 23.153], [-0.001, 8.453, 23.16]]}, "structure_relaxed_in_r2scan": {"lattice_angstrom": [[4.012, 5.692, 0.0], [-4.012, 5.692, 0.0], [-2.016, 0.838, 40.955]], "species": ["Si", "Si", "Pt", "Pt", "Pt", "Pt", "Pt", "Pt", "Pt", "Pt", "Al", "In", "In", "P", "P", "P", "P", "Al", "Al", "In", "In", "P", "P", "Al", "P", "Al", "P", "In", "In", "P", "P", "Al", "P", "Al", "P", "In", "In", "P", "P", "Al", "P", "Al", "P", "In", "In", "P", "P", "Al", "P", "Al", "P", "P", "P", "In", "In", "Al", "Al", "P", "P", "P", "P", "In", "In", "Al", "Al", "Pt", "Pt", "Al", "Pt", "Pt", "Si", "Pt", "Pt", "Pt", "Si", "Si", "Pt", "Pt", "Pt", "Pt", "Pt", "Si", "Si", "Pt", "Pt", "Pt", "Pt", "Si", "Si", "Pt", "Pt", "Pt", "Pt", "Si", "Si"], "cartesian_positions_angstrom": [[-0.034, 10.478, -15.809], [0.041, 4.786, -15.809], [-2.003, 6.223, -15.826], [2.009, 6.226, -15.828], [-2.003, 3.346, -15.799], [2.009, 3.344, -15.798], [0.037, 6.229, -13.792], [-0.029, 0.536, -13.792], [0.018, 3.374, -13.745], [-0.01, 9.066, -13.744], [-2.002, 4.823, -13.606], [-2.002, 7.626, -12.548], [2.01, 7.714, -12.49], [0.89, 4.802, -12.093], [3.128, 4.802, -12.092], [-2.002, 6.817, -10.117], [2.01, 7.135, -9.973], [0.123, 5.694, -9.956], [-0.116, 11.387, -9.957], [-2.003, 8.438, -8.099], [2.008, 8.623, -7.962], [-0.053, 10.065, -7.998], [0.057, 4.373, -7.998], [-4.012, 5.692, -6.018], [-2.006, 6.986, -6.018], [0.0, 5.692, -6.018], [2.006, 6.986, -6.018], [2.006, 2.846, -4.012], [-2.006, 2.846, -4.012], [0.0, 10.09, -4.012], [0.0, 4.398, -4.012], [-4.012, 5.692, -2.006], [-2.006, 6.986, -2.006], [0.0, 5.692, -2.006], [2.006, 6.986, -2.006], [2.006, 2.846, 0.0], [-2.006, 2.846, 0.0], [0.0, 10.09, 0.0], [0.0, 4.398, 0.0], [-4.012, 5.692, 2.006], [-2.006, 6.986, 2.006], [0.0, 5.692, 2.006], [2.006, 6.986, 2.006], [2.006, 2.846, 4.012], [-2.006, 2.846, 4.012], [0.0, 10.09, 4.012], [0.0, 4.398, 4.012], [-4.012, 5.692, 6.018], [-2.006, 6.986, 6.018], [0.0, 5.692, 6.018], [2.006, 6.986, 6.018], [-0.004, 4.365, 7.981], [-0.004, 10.066, 7.982], [-2.006, 8.503, 8.082], [1.999, 8.504, 8.082], [-0.006, 5.658, 9.955], [-0.006, 11.365, 9.955], [1.993, 6.957, 10.116], [-2.005, 6.957, 10.116], [-0.009, 4.269, 11.853], [-0.009, 10.022, 11.864], [1.969, 8.43, 12.266], [-1.988, 8.43, 12.266], [-0.011, 5.47, 13.873], [-0.01, 11.24, 13.89], [1.911, 7.002, 14.743], [-1.935, 7.002, 14.743], [-0.011, 2.705, 14.955], [-2.057, 4.193, 15.077], [2.04, 4.193, 15.076], [-0.01, 8.461, 15.12], [-0.009, 7.026, 17.051], [-0.008, 1.339, 17.068], [-0.008, 4.189, 17.091], [-2.019, 5.64, 16.987], [2.002, 5.641, 16.986], [-0.008, 9.889, 17.137], [-2.005, 4.207, 19.091], [1.99, 4.207, 19.09], [1.982, 7.045, 19.077], [-1.997, 7.045, 19.078], [-0.007, 2.772, 19.076], [-0.007, 8.466, 19.104], [-0.007, 1.358, 21.086], [-0.006, 7.048, 21.123], [-0.007, 9.89, 21.114], [-0.007, 4.194, 21.119], [-2.013, 5.625, 21.114], [2.0, 5.625, 21.114], [-2.025, 4.2, 23.129], [2.011, 4.2, 23.129], [2.018, 7.048, 23.117], [-2.032, 7.048, 23.116], [-0.006, 2.799, 23.145], [-0.006, 8.45, 23.15]]}}, {"contact_face": "(112)", "contact_strains_percent": [2.1, -1.7], "area_angstrom2": 45.7, "formula": "Al14In14P26Pt28Si13", "electron_barrier_eV": 1.12, "hole_barrier_eV": 1.11, "interface_energy_J_per_m2": 0.61, "rough_electron_barriers_at_the_semiconductors_upper_and_lower_faces_from_the_field_in_its_middle_eV": [1.48, 0.77], "k_mesh": [4, 4, 1], "largest_force_eV_per_angstrom": 0.079, "relaxation_settled": true, "thickest_mixed_layer_angstrom": 0.0, "contact_atoms": 41, "contact_atoms_over_3.6_angstrom_from_the_semiconductors": 27, "structure_from_the_learned_potential": {"lattice_angstrom": [[4.012, 5.692, 0.0], [-4.012, 5.692, 0.0], [-2.03, -1.946, 41.049]], "species": ["Si", "Si", "Pt", "Pt", "Pt", "Pt", "Si", "Pt", "Pt", "Pt", "Pt", "In", "In", "P", "P", "P", "P", "Al", "Al", "In", "In", "P", "P", "Al", "P", "Al", "P", "In", "In", "P", "P", "Al", "P", "Al", "P", "In", "In", "P", "P", "Al", "P", "Al", "P", "In", "In", "P", "P", "Al", "P", "Al", "P", "P", "P", "In", "In", "Al", "Al", "P", "P", "P", "P", "In", "In", "Al", "Al", "Pt", "Pt", "Pt", "Pt", "Si", "Si", "Pt", "Pt", "Pt", "Pt", "Si", "Si", "Pt", "Pt", "Pt", "Pt", "Si", "Si", "Pt", "Pt", "Pt", "Pt", "Si", "Si", "Pt", "Pt", "Pt", "Pt", "Si", "Si"], "cartesian_positions_angstrom": [[0.005, 7.625, -15.805], [0.008, 1.933, -15.805], [-1.998, 6.216, -15.884], [-1.998, 3.334, -15.862], [2.014, 6.181, -15.827], [2.013, 3.374, -15.797], [-2.0, 4.788, -13.935], [-0.02, 6.156, -13.804], [0.033, 0.462, -13.804], [0.048, 9.056, -13.749], [-0.038, 3.363, -13.747], [-1.998, 7.638, -12.522], [2.013, 7.637, -12.48], [0.884, 4.767, -12.083], [3.142, 4.766, -12.082], [-1.999, 6.817, -10.12], [2.013, 7.132, -9.975], [0.123, 5.682, -9.968], [-0.11, 11.374, -9.968], [-2.002, 8.438, -8.105], [2.009, 8.634, -7.964], [0.062, 4.377, -8.002], [-0.054, 10.069, -8.002], [-4.012, 5.692, -6.018], [-2.006, 6.986, -6.018], [0.0, 5.692, -6.018], [2.006, 6.986, -6.018], [2.006, 2.846, -4.012], [-2.006, 2.846, -4.012], [0.0, 10.09, -4.012], [0.0, 4.398, -4.012], [-4.012, 5.692, -2.006], [-2.006, 6.986, -2.006], [0.0, 5.692, -2.006], [2.006, 6.986, -2.006], [2.006, 2.846, 0.0], [-2.006, 2.846, 0.0], [0.0, 10.09, 0.0], [0.0, 4.398, 0.0], [-4.012, 5.692, 2.006], [-2.006, 6.986, 2.006], [0.0, 5.692, 2.006], [2.006, 6.986, 2.006], [2.006, 2.846, 4.012], [-2.006, 2.846, 4.012], [0.0, 10.09, 4.012], [0.0, 4.398, 4.012], [-4.012, 5.692, 6.018], [-2.006, 6.986, 6.018], [0.0, 5.692, 6.018], [2.006, 6.986, 6.018], [-0.006, 10.063, 7.978], [-0.006, 4.371, 7.978], [-2.013, 8.508, 8.083], [1.998, 8.508, 8.083], [-0.01, 5.659, 9.968], [-0.01, 11.351, 9.968], [-2.016, 6.948, 10.103], [1.996, 6.948, 10.103], [-0.015, 4.283, 11.859], [-0.015, 9.975, 11.859], [1.989, 8.419, 12.246], [-2.023, 8.419, 12.246], [-0.017, 11.215, 13.865], [-0.017, 5.523, 13.866], [1.983, 7.083, 14.69], [-2.031, 7.083, 14.69], [-2.028, 4.261, 15.08], [1.983, 4.261, 15.08], [-0.021, 8.487, 15.213], [-0.021, 2.796, 15.215], [-0.022, 7.081, 17.149], [-0.022, 1.389, 17.15], [-0.02, 4.25, 17.183], [-0.021, 9.942, 17.182], [-2.027, 5.702, 17.033], [1.985, 5.702, 17.033], [1.983, 4.262, 19.161], [-2.021, 4.262, 19.161], [1.992, 7.094, 19.162], [-2.029, 7.094, 19.162], [-0.018, 8.519, 19.156], [-0.018, 2.828, 19.169], [-0.018, 7.098, 21.168], [-0.018, 1.414, 21.198], [-0.018, 9.946, 21.165], [-0.018, 4.247, 21.195], [1.988, 5.677, 21.177], [-2.024, 5.678, 21.177], [1.995, 4.255, 23.189], [-2.03, 4.255, 23.189], [1.983, 7.096, 23.198], [-2.018, 7.096, 23.198], [-0.017, 8.521, 23.182], [-0.017, 2.828, 23.256]]}, "structure_relaxed_in_r2scan": {"lattice_angstrom": [[4.012, 5.692, 0.0], [-4.012, 5.692, 0.0], [-2.027, -1.936, 41.039]], "species": ["Si", "Si", "Pt", "Pt", "Pt", "Pt", "Si", "Pt", "Pt", "Pt", "Pt", "In", "In", "P", "P", "P", "P", "Al", "Al", "In", "In", "P", "P", "Al", "P", "Al", "P", "In", "In", "P", "P", "Al", "P", "Al", "P", "In", "In", "P", "P", "Al", "P", "Al", "P", "In", "In", "P", "P", "Al", "P", "Al", "P", "P", "P", "In", "In", "Al", "Al", "P", "P", "P", "P", "In", "In", "Al", "Al", "Pt", "Pt", "Pt", "Pt", "Si", "Si", "Pt", "Pt", "Pt", "Pt", "Si", "Si", "Pt", "Pt", "Pt", "Pt", "Si", "Si", "Pt", "Pt", "Pt", "Pt", "Si", "Si", "Pt", "Pt", "Pt", "Pt", "Si", "Si"], "cartesian_positions_angstrom": [[0.009, 7.628, -15.793], [0.005, 1.936, -15.793], [-2.0, 6.216, -15.899], [-1.999, 3.345, -15.862], [2.013, 6.208, -15.847], [2.013, 3.356, -15.804], [-1.999, 4.79, -13.939], [-0.016, 6.158, -13.818], [0.03, 0.466, -13.818], [0.04, 9.06, -13.746], [-0.026, 3.369, -13.746], [-1.999, 7.612, -12.526], [2.013, 7.683, -12.468], [0.898, 4.773, -12.074], [3.127, 4.773, -12.074], [-2.001, 6.806, -10.11], [2.011, 7.121, -9.96], [0.124, 5.682, -9.959], [-0.114, 11.375, -9.959], [-2.003, 8.438, -8.098], [2.008, 8.624, -7.958], [0.056, 4.371, -7.997], [-0.051, 10.063, -7.997], [-4.012, 5.692, -6.018], [-2.006, 6.986, -6.018], [0.0, 5.692, -6.018], [2.006, 6.986, -6.018], [2.006, 2.846, -4.012], [-2.006, 2.846, -4.012], [0.0, 10.09, -4.012], [0.0, 4.398, -4.012], [-4.012, 5.692, -2.006], [-2.006, 6.986, -2.006], [0.0, 5.692, -2.006], [2.006, 6.986, -2.006], [2.006, 2.846, 0.0], [-2.006, 2.846, 0.0], [0.0, 10.09, 0.0], [0.0, 4.398, 0.0], [-4.012, 5.692, 2.006], [-2.006, 6.986, 2.006], [0.0, 5.692, 2.006], [2.006, 6.986, 2.006], [2.006, 2.846, 4.012], [-2.006, 2.846, 4.012], [0.0, 10.09, 4.012], [0.0, 4.398, 4.012], [-4.012, 5.692, 6.018], [-2.006, 6.986, 6.018], [0.0, 5.692, 6.018], [2.006, 6.986, 6.018], [-0.005, 10.059, 7.978], [-0.005, 4.368, 7.98], [-2.011, 8.504, 8.078], [2.001, 8.504, 8.078], [-0.009, 5.655, 9.962], [-0.008, 11.347, 9.96], [-2.015, 6.946, 10.093], [1.997, 6.946, 10.093], [-0.014, 4.298, 11.873], [-0.014, 9.99, 11.87], [1.992, 8.431, 12.22], [-2.02, 8.432, 12.22], [-0.018, 11.233, 13.882], [-0.018, 5.545, 13.884], [1.987, 7.103, 14.632], [-2.029, 7.103, 14.632], [-2.024, 4.268, 15.131], [1.992, 4.268, 15.131], [-0.018, 8.445, 15.185], [-0.018, 2.76, 15.186], [-0.015, 7.075, 17.157], [-0.015, 1.385, 17.154], [-0.015, 4.241, 17.165], [-0.015, 9.933, 17.168], [-2.021, 5.705, 17.039], [1.991, 5.705, 17.039], [1.984, 4.271, 19.152], [-2.014, 4.271, 19.152], [2.0, 7.096, 19.179], [-2.029, 7.096, 19.179], [-0.014, 8.509, 19.156], [-0.014, 2.82, 19.166], [-0.014, 7.097, 21.175], [-0.014, 1.42, 21.211], [-0.014, 9.956, 21.163], [-0.014, 4.246, 21.198], [1.993, 5.685, 21.182], [-2.021, 5.685, 21.182], [1.995, 4.258, 23.189], [-2.023, 4.258, 23.189], [1.985, 7.101, 23.216], [-2.013, 7.101, 23.216], [-0.014, 8.524, 23.155], [-0.014, 2.826, 23.26]]}}, {"contact_face": "(001)", "contact_strains_percent": [1.8, -3.8], "area_angstrom2": 91.3, "formula": "Al30In28P57Pt60Si24", "electron_barrier_eV": 1.1, "hole_barrier_eV": 1.13, "interface_energy_J_per_m2": 0.7, "k_mesh": [4, 2, 1], "largest_force_eV_per_angstrom": 0.059, "relaxation_settled": true, "thickest_mixed_layer_angstrom": 0.1, "contact_atoms": 84, "contact_atoms_over_3.6_angstrom_from_the_semiconductors": 60, "structure_from_the_learned_potential": {"lattice_angstrom": [[8.024, 0.0, 0.0], [0.0, 11.384, 0.0], [-2.069, 0.371, 43.108]], "species": ["Pt", "Pt", "Pt", "Pt", "Pt", "Pt", "Pt", "Pt", "Pt", "Pt", "Pt", "Pt", "Si", "Si", "Si", "Si", "Si", "Si", "Pt", "Pt", "Pt", "Pt", "Pt", "Pt", "Pt", "Pt", "Pt", "Pt", "Pt", "Pt", "P", "P", "Al", "Al", "Al", "Al", "In", "In", "In", "In", "P", "P", "P", "P", "P", "P", "Al", "Al", "P", "P", "Al", "Al", "In", "In", "In", "In", "P", "P", "P", "P", "Al", "P", "Al", "P", "Al", "P", "Al", "P", "In", "In", "In", "In", "P", "P", "P", "P", "Al", "P", "Al", "P", "Al", "P", "Al", "P", "In", "In", "In", "In", "P", "P", "P", "P", "Al", "P", "Al", "P", "Al", "P", "Al", "P", "In", "In", "In", "In", "P", "P", "P", "P", "Al", "P", "Al", "P", "Al", "P", "Al", "P", "P", "P", "P", "P", "In", "In", "In", "In", "Al", "Al", "P", "P", "Al", "Al", "P", "P", "P", "P", "P", "P", "In", "In", "In", "In", "P", "P", "Al", "Al", "Pt", "Pt", "P", "Pt", "Pt", "Pt", "Pt", "Pt", "Pt", "Pt", "Pt", "Pt", "Pt", "Si", "Si", "Si", "Si", "Si", "Si", "Pt", "Pt", "Pt", "Pt", "Pt", "Pt", "Pt", "Pt", "Pt", "Pt", "Pt", "Pt", "Si", "Si", "Si", "Si", "Si", "Si", "Pt", "Pt", "Pt", "Pt", "Pt", "Pt", "Pt", "Pt", "Pt", "Pt", "Pt", "Pt", "Si", "Si", "Si", "Si", "Si", "Si"], "cartesian_positions_angstrom": [[2.046, 2.185, -18.719], [2.046, 9.715, -18.707], [2.047, 5.99, -18.693], [6.058, 2.189, -18.691], [6.058, 9.734, -18.676], [6.058, 5.963, -18.632], [4.061, 0.262, -18.673], [0.03, 0.263, -18.672], [0.032, 4.081, -18.627], [4.06, 4.081, -18.627], [4.056, 7.851, -18.559], [0.037, 7.851, -18.559], [2.046, 0.231, -17.237], [2.048, 4.145, -17.166], [6.058, 0.338, -17.165], [6.056, 4.0, -17.076], [6.06, 7.83, -17.056], [2.048, 7.826, -17.056], [2.044, 2.166, -15.807], [4.063, 0.375, -15.759], [0.024, 0.374, -15.755], [0.04, 3.978, -15.681], [4.048, 3.975, -15.677], [6.05, 9.805, -15.696], [2.038, 9.792, -15.666], [4.051, 7.834, -15.563], [0.034, 7.834, -15.563], [6.053, 5.896, -15.566], [2.042, 5.919, -15.525], [6.054, 2.185, -14.907], [0.262, 2.12, -14.213], [3.824, 2.114, -14.208], [4.064, 9.901, -14.183], [0.01, 9.899, -14.181], [0.015, 5.85, -14.003], [4.069, 5.851, -14.002], [6.032, 3.06, -12.248], [2.017, 2.985, -12.137], [6.028, 8.165, -12.089], [2.018, 8.216, -12.07], [4.02, 4.631, -11.947], [0.019, 4.634, -11.945], [4.038, 9.794, -11.874], [8.022, 9.792, -11.873], [6.027, 1.346, -10.268], [2.014, 1.298, -10.187], [4.036, 11.398, -10.117], [8.014, 11.397, -10.116], [2.018, 6.924, -9.892], [6.028, 6.924, -9.88], [4.025, 5.68, -9.861], [0.008, 5.682, -9.86], [6.023, 2.763, -8.097], [2.011, 2.776, -8.072], [2.011, 8.608, -8.003], [6.022, 8.605, -7.996], [4.021, 10.16, -8.054], [0.001, 10.158, -8.053], [4.021, 4.307, -7.96], [0.004, 4.308, -7.96], [0.0, 0.0, -6.018], [6.018, 6.986, -6.018], [0.0, 5.692, -6.018], [6.018, 1.294, -6.018], [4.012, 0.0, -6.018], [2.006, 6.986, -6.018], [4.012, 5.692, -6.018], [2.006, 1.294, -6.018], [6.018, 8.538, -4.012], [6.018, 2.846, -4.012], [2.006, 8.538, -4.012], [2.006, 2.846, -4.012], [0.0, 10.09, -4.012], [0.0, 4.398, -4.012], [4.012, 10.09, -4.012], [4.012, 4.398, -4.012], [0.0, 0.0, -2.006], [6.018, 6.986, -2.006], [0.0, 5.692, -2.006], [6.018, 1.294, -2.006], [4.012, 0.0, -2.006], [2.006, 6.986, -2.006], [4.012, 5.692, -2.006], [2.006, 1.294, -2.006], [6.018, 8.538, 0.0], [6.018, 2.846, 0.0], [2.006, 8.538, 0.0], [2.006, 2.846, 0.0], [0.0, 10.09, 0.0], [0.0, 4.398, 0.0], [4.012, 10.09, 0.0], [4.012, 4.398, 0.0], [0.0, 0.0, 2.006], [6.018, 6.986, 2.006], [0.0, 5.692, 2.006], [6.018, 1.294, 2.006], [4.012, 0.0, 2.006], [2.006, 6.986, 2.006], [4.012, 5.692, 2.006], [2.006, 1.294, 2.006], [6.018, 8.538, 4.012], [6.018, 2.846, 4.012], [2.006, 8.538, 4.012], [2.006, 2.846, 4.012], [0.0, 10.09, 4.012], [0.0, 4.398, 4.012], [4.012, 10.09, 4.012], [4.012, 4.398, 4.012], [0.0, 0.0, 6.018], [6.018, 6.986, 6.018], [0.0, 5.692, 6.018], [6.018, 1.294, 6.018], [4.012, 0.0, 6.018], [2.006, 6.986, 6.018], [4.012, 5.692, 6.018], [2.006, 1.294, 6.018], [-0.005, 9.98, 7.938], [4.007, 9.972, 7.946], [-0.004, 4.45, 8.039], [4.008, 4.468, 8.039], [2.012, 2.898, 8.01], [6.002, 2.898, 8.01], [6.014, 8.442, 8.116], [1.997, 8.442, 8.116], [-0.008, 11.388, 9.801], [4.004, 11.314, 9.859], [2.017, 1.205, 9.887], [5.992, 1.204, 9.887], [-0.009, 5.7, 10.088], [4.002, 5.711, 10.094], [6.013, 7.011, 10.278], [1.993, 7.012, 10.279], [-0.007, 10.188, 11.808], [8.013, 4.09, 11.796], [4.001, 4.097, 11.796], [4.0, 10.076, 11.906], [6.0, 2.537, 12.026], [1.999, 2.536, 12.028], [6.024, 8.584, 12.399], [1.98, 8.577, 12.407], [8.008, 11.53, 13.549], [3.997, 11.457, 13.616], [8.011, 4.446, 14.063], [3.998, 4.505, 14.058], [5.994, 1.058, 14.209], [1.994, 1.057, 14.211], [8.002, 8.238, 14.302], [2.078, 8.31, 15.317], [5.908, 8.313, 15.324], [3.995, 2.463, 15.489], [8.005, 10.3, 15.508], [8.006, 2.436, 15.506], [3.995, 6.441, 15.489], [6.002, 4.426, 15.531], [1.991, 4.426, 15.531], [8.006, 6.364, 15.58], [3.993, 10.319, 15.591], [1.994, 2.434, 16.887], [5.994, 2.434, 16.888], [1.991, 10.188, 16.92], [5.995, 10.192, 16.92], [2.043, 6.362, 16.939], [5.944, 6.36, 16.941], [8.003, 10.141, 18.372], [3.991, 2.523, 18.416], [8.003, 2.525, 18.418], [3.991, 10.14, 18.426], [8.002, 6.329, 18.432], [3.991, 6.335, 18.466], [1.986, 0.641, 18.485], [5.996, 0.641, 18.487], [1.986, 8.246, 18.432], [5.993, 8.247, 18.432], [1.988, 4.417, 18.475], [5.993, 4.416, 18.476], [3.99, 0.645, 19.956], [3.992, 8.235, 19.942], [3.991, 4.43, 19.94], [8.003, 0.645, 19.954], [8.003, 8.24, 19.917], [8.003, 4.426, 19.937], [5.995, 0.634, 21.451], [5.996, 8.225, 21.401], [5.995, 4.449, 21.427], [1.984, 0.634, 21.451], [1.984, 8.225, 21.401], [1.985, 4.45, 21.426], [3.989, 10.12, 21.465], [3.989, 6.338, 21.492], [3.989, 2.543, 21.46], [8.001, 10.118, 21.448], [8.001, 6.34, 21.454], [8.001, 2.543, 21.475], [1.992, 2.562, 22.942], [1.992, 10.08, 22.957], [1.995, 6.361, 22.967], [5.988, 2.561, 22.942], [5.988, 10.08, 22.957], [5.986, 6.361, 22.967]]}, "structure_relaxed_in_r2scan": {"lattice_angstrom": [[8.024, 0.0, 0.0], [0.0, 11.384, 0.0], [-2.06, 0.39, 43.052]], "species": ["Pt", "Pt", "Pt", "Pt", "Pt", "Pt", "Pt", "Pt", "Pt", "Pt", "Pt", "Pt", "Si", "Si", "Si", "Si", "Si", "Si", "Pt", "Pt", "Pt", "Pt", "Pt", "Pt", "Pt", "Pt", "Pt", "Pt", "Pt", "Pt", "P", "P", "Al", "Al", "Al", "Al", "In", "In", "In", "In", "P", "P", "P", "P", "P", "P", "Al", "Al", "P", "P", "Al", "Al", "In", "In", "In", "In", "P", "P", "P", "P", "Al", "P", "Al", "P", "Al", "P", "Al", "P", "In", "In", "In", "In", "P", "P", "P", "P", "Al", "P", "Al", "P", "Al", "P", "Al", "P", "In", "In", "In", "In", "P", "P", "P", "P", "Al", "P", "Al", "P", "Al", "P", "Al", "P", "In", "In", "In", "In", "P", "P", "P", "P", "Al", "P", "Al", "P", "Al", "P", "Al", "P", "P", "P", "P", "P", "In", "In", "In", "In", "Al", "Al", "P", "P", "Al", "Al", "P", "P", "P", "P", "P", "P", "In", "In", "In", "In", "P", "P", "Al", "Al", "Pt", "Pt", "P", "Pt", "Pt", "Pt", "Pt", "Pt", "Pt", "Pt", "Pt", "Pt", "Pt", "Si", "Si", "Si", "Si", "Si", "Si", "Pt", "Pt", "Pt", "Pt", "Pt", "Pt", "Pt", "Pt", "Pt", "Pt", "Pt", "Pt", "Si", "Si", "Si", "Si", "Si", "Si", "Pt", "Pt", "Pt", "Pt", "Pt", "Pt", "Pt", "Pt", "Pt", "Pt", "Pt", "Pt", "Si", "Si", "Si", "Si", "Si", "Si"], "cartesian_positions_angstrom": [[2.041, 2.179, -18.718], [2.042, 9.691, -18.686], [2.042, 6.006, -18.646], [6.053, 2.187, -18.678], [6.053, 9.722, -18.629], [6.053, 5.965, -18.552], [4.06, 0.245, -18.674], [0.023, 0.245, -18.673], [0.027, 4.088, -18.623], [4.055, 4.088, -18.624], [4.056, 7.848, -18.458], [0.028, 7.849, -18.459], [2.041, 0.203, -17.244], [2.042, 4.149, -17.161], [6.053, 0.343, -17.148], [6.052, 3.98, -17.041], [6.055, 7.826, -16.966], [2.043, 7.83, -16.98], [2.04, 2.15, -15.861], [4.06, 0.365, -15.782], [0.019, 0.365, -15.78], [0.036, 3.955, -15.687], [4.044, 3.952, -15.684], [6.049, 9.804, -15.628], [2.037, 9.798, -15.615], [4.048, 7.826, -15.43], [0.034, 7.825, -15.43], [6.051, 5.89, -15.501], [2.04, 5.903, -15.496], [6.051, 2.163, -14.906], [0.26, 2.09, -14.22], [3.818, 2.085, -14.216], [4.049, 9.957, -14.158], [0.02, 9.956, -14.157], [0.026, 5.766, -13.983], [4.051, 5.765, -13.984], [6.034, 3.003, -12.273], [2.018, 2.913, -12.164], [6.019, 8.264, -12.123], [2.008, 8.242, -12.128], [4.01, 4.564, -11.94], [0.029, 4.567, -11.938], [4.009, 9.834, -11.864], [8.032, 9.833, -11.863], [6.024, 1.339, -10.234], [2.012, 1.295, -10.164], [4.035, 11.401, -10.065], [8.012, 11.401, -10.064], [2.014, 6.929, -9.95], [6.024, 6.923, -9.962], [4.017, 5.668, -9.889], [0.01, 5.669, -9.888], [6.021, 2.766, -8.096], [2.009, 2.785, -8.072], [2.01, 8.584, -8.031], [6.021, 8.575, -8.032], [4.02, 10.132, -8.035], [-0.001, 10.131, -8.035], [4.02, 4.318, -7.962], [-0.002, 4.319, -7.962], [0.0, 0.0, -6.018], [6.018, 6.986, -6.018], [0.0, 5.692, -6.018], [6.018, 1.294, -6.018], [4.012, 0.0, -6.018], [2.006, 6.986, -6.018], [4.012, 5.692, -6.018], [2.006, 1.294, -6.018], [6.018, 8.538, -4.012], [6.018, 2.846, -4.012], [2.006, 8.538, -4.012], [2.006, 2.846, -4.012], [0.0, 10.09, -4.012], [0.0, 4.398, -4.012], [4.012, 10.09, -4.012], [4.012, 4.398, -4.012], [0.0, 0.0, -2.006], [6.018, 6.986, -2.006], [0.0, 5.692, -2.006], [6.018, 1.294, -2.006], [4.012, 0.0, -2.006], [2.006, 6.986, -2.006], [4.012, 5.692, -2.006], [2.006, 1.294, -2.006], [6.018, 8.538, 0.0], [6.018, 2.846, 0.0], [2.006, 8.538, 0.0], [2.006, 2.846, 0.0], [0.0, 10.09, 0.0], [0.0, 4.398, 0.0], [4.012, 10.09, 0.0], [4.012, 4.398, 0.0], [0.0, 0.0, 2.006], [6.018, 6.986, 2.006], [0.0, 5.692, 2.006], [6.018, 1.294, 2.006], [4.012, 0.0, 2.006], [2.006, 6.986, 2.006], [4.012, 5.692, 2.006], [2.006, 1.294, 2.006], [6.018, 8.538, 4.012], [6.018, 2.846, 4.012], [2.006, 8.538, 4.012], [2.006, 2.846, 4.012], [0.0, 10.09, 4.012], [0.0, 4.398, 4.012], [4.012, 10.09, 4.012], [4.012, 4.398, 4.012], [0.0, 0.0, 6.018], [6.018, 6.986, 6.018], [0.0, 5.692, 6.018], [6.018, 1.294, 6.018], [4.012, 0.0, 6.018], [2.006, 6.986, 6.018], [4.012, 5.692, 6.018], [2.006, 1.294, 6.018], [-0.004, 9.967, 7.936], [4.008, 9.962, 7.94], [-0.004, 4.448, 8.042], [4.008, 4.459, 8.038], [2.01, 2.899, 8.008], [6.007, 2.899, 8.008], [6.015, 8.43, 8.125], [2.001, 8.43, 8.126], [-0.006, 11.372, 9.805], [4.005, 11.322, 9.84], [2.011, 1.204, 9.878], [5.999, 1.204, 9.877], [-0.007, 5.692, 10.098], [4.004, 5.696, 10.094], [6.012, 7.006, 10.289], [1.998, 7.007, 10.291], [-0.009, 10.152, 11.817], [8.013, 4.082, 11.824], [4.001, 4.08, 11.81], [4.001, 10.096, 11.893], [6.003, 2.524, 12.021], [1.998, 2.524, 12.022], [5.998, 8.567, 12.432], [2.007, 8.565, 12.438], [8.009, 11.52, 13.509], [3.998, 11.502, 13.575], [8.008, 4.416, 14.094], [3.997, 4.448, 14.077], [6.011, 1.052, 14.226], [1.983, 1.052, 14.227], [8.004, 8.238, 14.349], [2.094, 8.365, 15.309], [5.894, 8.365, 15.311], [3.997, 2.418, 15.562], [8.006, 10.376, 15.523], [8.008, 2.418, 15.584], [3.995, 6.443, 15.45], [5.991, 4.397, 15.542], [2.002, 4.396, 15.541], [8.007, 6.347, 15.604], [3.994, 10.445, 15.586], [1.996, 2.436, 16.934], [5.994, 2.437, 16.934], [1.995, 10.225, 16.908], [5.993, 10.225, 16.909], [2.054, 6.359, 16.916], [5.935, 6.36, 16.916], [8.006, 10.152, 18.388], [3.994, 2.538, 18.473], [8.006, 2.539, 18.494], [3.994, 10.148, 18.42], [8.006, 6.342, 18.437], [3.994, 6.355, 18.432], [1.987, 0.648, 18.504], [6.0, 0.648, 18.503], [1.984, 8.258, 18.376], [6.003, 8.258, 18.379], [1.992, 4.438, 18.5], [5.996, 4.438, 18.5], [3.993, 0.645, 19.967], [3.993, 8.236, 19.902], [3.993, 4.47, 19.946], [8.005, 0.643, 19.97], [8.005, 8.241, 19.883], [8.005, 4.465, 19.954], [5.997, 0.63, 21.45], [6.0, 8.236, 21.362], [5.997, 4.479, 21.442], [1.989, 0.63, 21.45], [1.986, 8.236, 21.36], [1.989, 4.479, 21.442], [3.993, 10.117, 21.432], [3.993, 6.364, 21.474], [3.993, 2.558, 21.432], [8.005, 10.117, 21.417], [8.005, 6.367, 21.455], [8.005, 2.556, 21.46], [1.998, 2.569, 22.915], [2.005, 10.046, 22.942], [2.012, 6.422, 22.967], [5.988, 2.569, 22.915], [5.981, 10.047, 22.942], [5.973, 6.421, 22.968]]}}, {"contact_face": "(110)", "contact_strains_percent": [2.1, 1.0], "area_angstrom2": 68.5, "formula": "Al21In21P42Pt39Si16", "electron_barrier_eV": 0.88, "hole_barrier_eV": 1.35, "interface_energy_J_per_m2": 0.75, "rough_electron_barriers_at_the_semiconductors_upper_and_lower_faces_from_the_field_in_its_middle_eV": [0.77, 0.99], "k_mesh": [6, 2, 1], "largest_force_eV_per_angstrom": 0.032, "relaxation_settled": true, "thickest_mixed_layer_angstrom": 0.0, "contact_atoms": 55, "contact_atoms_over_3.6_angstrom_from_the_semiconductors": 36, "structure_from_the_learned_potential": {"lattice_angstrom": [[0.0, 5.692, 0.0], [-12.035, 0.0, 0.0], [-4.106, -0.163, 40.855]], "species": ["Pt", "Pt", "Pt", "Pt", "Pt", "Pt", "Pt", "Pt", "Si", "Si", "Si", "Si", "Pt", "Pt", "Pt", "Pt", "Pt", "Pt", "Pt", "In", "In", "P", "In", "P", "P", "P", "P", "Al", "Al", "Al", "P", "In", "In", "P", "In", "P", "P", "Al", "P", "Al", "P", "Al", "P", "In", "In", "In", "P", "P", "P", "Al", "P", "Al", "P", "Al", "P", "In", "In", "In", "P", "P", "P", "Al", "P", "Al", "P", "Al", "P", "In", "In", "In", "P", "P", "P", "Al", "P", "Al", "P", "Al", "P", "P", "P", "P", "In", "In", "In", "Al", "P", "P", "Al", "Al", "P", "In", "In", "P", "P", "P", "In", "P", "P", "Al", "Al", "Al", "P", "Pt", "Pt", "Pt", "Pt", "Pt", "Pt", "Pt", "Pt", "Si", "Si", "Si", "Si", "Pt", "Pt", "Pt", "Pt", "Pt", "Pt", "Pt", "Pt", "Si", "Si", "Si", "Si", "Pt", "Pt", "Pt", "Pt", "Pt", "Pt", "Pt", "Pt", "Si", "Si", "Si", "Si"], "cartesian_positions_angstrom": [[-6.382, 3.61, -16.731], [-9.48, 3.619, -16.689], [-3.454, 0.686, -16.611], [-3.41, 3.505, -16.61], [-0.38, 0.687, -16.589], [-0.407, 3.509, -16.572], [-9.406, 0.76, -16.61], [-6.489, 0.75, -16.631], [-4.93, 4.958, -15.32], [-7.916, 2.444, -15.345], [-10.905, 4.955, -15.288], [-1.96, 2.055, -15.214], [-8.203, 0.619, -14.004], [-6.638, 3.959, -13.971], [-0.508, 0.535, -13.823], [-3.516, 0.541, -13.823], [-3.629, 3.409, -13.823], [-0.506, 3.399, -13.788], [-10.235, 4.681, -13.042], [-5.858, 1.646, -12.861], [-10.225, 1.974, -12.752], [-8.066, 4.667, -12.264], [-2.064, 2.084, -12.028], [-3.172, 4.813, -11.981], [-0.879, 4.837, -11.967], [-5.976, 1.258, -10.239], [-10.05, 1.262, -10.196], [-8.002, 5.665, -10.094], [-3.987, 5.705, -9.888], [-0.018, 5.714, -9.885], [-2.007, 1.324, -9.706], [-6.056, 2.762, -8.128], [-9.988, 2.767, -8.119], [-8.018, 4.382, -8.068], [-2.005, 3.005, -7.874], [-4.09, 4.369, -7.969], [-11.957, 4.369, -7.966], [-8.024, 0.0, -6.018], [-10.03, 1.294, -6.018], [-4.012, 0.0, -6.018], [-6.018, 1.294, -6.018], [-12.035, 0.0, -6.018], [-2.006, 1.294, -6.018], [-10.03, 2.846, -4.012], [-6.018, 2.846, -4.012], [-2.006, 2.846, -4.012], [-8.024, 4.398, -4.012], [-4.012, 4.398, -4.012], [-12.035, 4.398, -4.012], [-8.024, 0.0, -2.006], [-10.03, 1.294, -2.006], [-4.012, 0.0, -2.006], [-6.018, 1.294, -2.006], [-12.035, 0.0, -2.006], [-2.006, 1.294, -2.006], [-10.03, 2.846, 0.0], [-6.018, 2.846, 0.0], [-2.006, 2.846, 0.0], [-8.024, 4.398, 0.0], [-4.012, 4.398, 0.0], [-12.035, 4.398, 0.0], [-8.024, 0.0, 2.006], [-10.03, 1.294, 2.006], [-4.012, 0.0, 2.006], [-6.018, 1.294, 2.006], [-12.035, 0.0, 2.006], [-2.006, 1.294, 2.006], [-10.03, 2.846, 4.012], [-6.018, 2.846, 4.012], [-2.006, 2.846, 4.012], [-8.024, 4.398, 4.012], [-4.012, 4.398, 4.012], [-12.035, 4.398, 4.012], [-8.024, 0.0, 6.018], [-10.03, 1.294, 6.018], [-4.012, 0.0, 6.018], [-6.018, 1.294, 6.018], [-12.035, 0.0, 6.018], [-2.006, 1.294, 6.018], [-12.039, 4.384, 8.013], [-7.989, 4.41, 8.056], [-4.054, 4.41, 8.056], [-2.043, 2.884, 7.971], [-10.002, 2.884, 7.97], [-6.022, 2.799, 8.069], [-12.044, 5.752, 9.957], [-10.015, 1.275, 9.929], [-2.036, 1.276, 9.93], [-4.027, 5.68, 10.089], [-8.025, 5.68, 10.089], [-6.025, 1.3, 10.16], [-10.111, 2.88, 11.822], [-1.943, 2.879, 11.824], [-12.043, 4.54, 11.967], [-3.95, 4.39, 12.109], [-8.102, 4.39, 12.11], [-6.028, 2.862, 12.201], [-10.936, 1.913, 14.028], [-1.11, 1.91, 14.025], [-12.042, 4.894, 14.333], [-3.373, 4.807, 14.411], [-8.677, 4.805, 14.414], [-6.023, 1.992, 14.608], [-1.73, 0.487, 15.734], [-10.323, 0.484, 15.731], [-1.645, 3.408, 15.717], [-10.412, 3.406, 15.732], [-4.639, 0.577, 15.924], [-7.413, 0.576, 15.924], [-7.428, 3.36, 15.953], [-4.621, 3.363, 15.957], [-12.041, 4.833, 17.172], [-8.977, 1.974, 17.277], [-3.076, 1.971, 17.277], [-6.025, 4.81, 17.374], [-1.519, 0.541, 18.572], [-10.534, 0.54, 18.568], [-10.541, 3.401, 18.572], [-1.513, 3.404, 18.552], [-7.532, 0.542, 18.737], [-4.524, 0.545, 18.741], [-4.517, 3.384, 18.754], [-7.534, 3.384, 18.748], [-9.054, 4.811, 20.049], [-12.046, 1.981, 19.944], [-2.998, 4.818, 20.044], [-6.024, 1.965, 20.135], [-7.538, 3.384, 21.494], [-10.573, 0.551, 21.375], [-1.502, 3.392, 21.354], [-4.5, 0.531, 21.5], [-7.544, 0.526, 21.491], [-10.563, 3.388, 21.372], [-1.499, 0.562, 21.39], [-4.494, 3.386, 21.509], [-9.058, 1.936, 22.822], [-12.061, 4.839, 22.786], [-2.996, 1.952, 22.852], [-6.012, 4.798, 22.883]]}, "structure_relaxed_in_r2scan": {"lattice_angstrom": [[0.0, 5.692, 0.0], [-12.035, 0.0, 0.0], [-4.109, -0.192, 40.824]], "species": ["Pt", "Pt", "Pt", "Pt", "Pt", "Pt", "Pt", "Pt", "Si", "Si", "Si", "Si", "Pt", "Pt", "Pt", "Pt", "Pt", "Pt", "Pt", "In", "In", "P", "In", "P", "P", "P", "P", "Al", "Al", "Al", "P", "In", "In", "P", "In", "P", "P", "Al", "P", "Al", "P", "Al", "P", "In", "In", "In", "P", "P", "P", "Al", "P", "Al", "P", "Al", "P", "In", "In", "In", "P", "P", "P", "Al", "P", "Al", "P", "Al", "P", "In", "In", "In", "P", "P", "P", "Al", "P", "Al", "P", "Al", "P", "P", "P", "P", "In", "In", "In", "Al", "P", "P", "Al", "Al", "P", "In", "In", "P", "P", "P", "In", "P", "P", "Al", "Al", "Al", "P", "Pt", "Pt", "Pt", "Pt", "Pt", "Pt", "Pt", "Pt", "Si", "Si", "Si", "Si", "Pt", "Pt", "Pt", "Pt", "Pt", "Pt", "Pt", "Pt", "Si", "Si", "Si", "Si", "Pt", "Pt", "Pt", "Pt", "Pt", "Pt", "Pt", "Pt", "Si", "Si", "Si", "Si"], "cartesian_positions_angstrom": [[-6.397, 3.648, -16.732], [-9.438, 3.641, -16.674], [-3.458, 0.704, -16.591], [-3.432, 3.521, -16.576], [-0.395, 0.71, -16.57], [-0.42, 3.52, -16.552], [-9.398, 0.781, -16.602], [-6.477, 0.77, -16.642], [-4.945, 4.987, -15.31], [-7.896, 2.442, -15.351], [-10.918, 4.964, -15.314], [-1.977, 2.049, -15.206], [-8.19, 0.587, -14.024], [-6.624, 3.935, -13.948], [-0.518, 0.525, -13.807], [-3.517, 0.542, -13.805], [-3.589, 3.44, -13.796], [-0.573, 3.457, -13.797], [-10.235, 4.62, -13.075], [-5.824, 1.655, -12.846], [-10.264, 1.925, -12.816], [-8.072, 4.651, -12.284], [-2.037, 2.088, -12.027], [-3.187, 4.834, -11.957], [-0.92, 4.829, -11.934], [-5.993, 1.248, -10.218], [-10.051, 1.253, -10.214], [-8.013, 5.652, -10.097], [-4.0, 5.716, -9.862], [-0.009, 5.706, -9.876], [-2.006, 1.308, -9.706], [-6.063, 2.764, -8.131], [-9.994, 2.751, -8.135], [-8.03, 4.374, -8.064], [-2.003, 2.997, -7.883], [-4.089, 4.356, -7.956], [-11.957, 4.36, -7.956], [-8.024, 0.0, -6.018], [-10.03, 1.294, -6.018], [-4.012, 0.0, -6.018], [-6.018, 1.294, -6.018], [-12.035, 0.0, -6.018], [-2.006, 1.294, -6.018], [-10.03, 2.846, -4.012], [-6.018, 2.846, -4.012], [-2.006, 2.846, -4.012], [-8.024, 4.398, -4.012], [-4.012, 4.398, -4.012], [-12.035, 4.398, -4.012], [-8.024, 0.0, -2.006], [-10.03, 1.294, -2.006], [-4.012, 0.0, -2.006], [-6.018, 1.294, -2.006], [-12.035, 0.0, -2.006], [-2.006, 1.294, -2.006], [-10.03, 2.846, 0.0], [-6.018, 2.846, 0.0], [-2.006, 2.846, 0.0], [-8.024, 4.398, 0.0], [-4.012, 4.398, 0.0], [-12.035, 4.398, 0.0], [-8.024, 0.0, 2.006], [-10.03, 1.294, 2.006], [-4.012, 0.0, 2.006], [-6.018, 1.294, 2.006], [-12.035, 0.0, 2.006], [-2.006, 1.294, 2.006], [-10.03, 2.846, 4.012], [-6.018, 2.846, 4.012], [-2.006, 2.846, 4.012], [-8.024, 4.398, 4.012], [-4.012, 4.398, 4.012], [-12.035, 4.398, 4.012], [-8.024, 0.0, 6.018], [-10.03, 1.294, 6.018], [-4.012, 0.0, 6.018], [-6.018, 1.294, 6.018], [-12.035, 0.0, 6.018], [-2.006, 1.294, 6.018], [-12.038, 4.389, 8.017], [-7.996, 4.407, 8.047], [-4.045, 4.407, 8.047], [-2.033, 2.876, 7.986], [-10.008, 2.877, 7.986], [-6.021, 2.805, 8.071], [-12.04, 5.735, 9.987], [-10.02, 1.274, 9.944], [-2.026, 1.271, 9.943], [-4.024, 5.682, 10.079], [-8.023, 5.682, 10.08], [-6.024, 1.301, 10.146], [-10.105, 2.874, 11.849], [-1.947, 2.875, 11.846], [-12.045, 4.529, 12.006], [-3.96, 4.387, 12.092], [-8.093, 4.388, 12.094], [-6.027, 2.851, 12.194], [-10.933, 1.952, 14.08], [-1.126, 1.948, 14.077], [-12.045, 4.863, 14.409], [-3.443, 4.835, 14.394], [-8.617, 4.83, 14.397], [-6.029, 1.998, 14.609], [-1.774, 0.504, 15.722], [-10.285, 0.5, 15.711], [-1.748, 3.441, 15.716], [-10.315, 3.436, 15.74], [-4.659, 0.599, 15.929], [-7.403, 0.6, 15.932], [-7.411, 3.374, 15.95], [-4.645, 3.374, 15.955], [-12.047, 4.835, 17.151], [-8.938, 1.973, 17.304], [-3.121, 1.97, 17.304], [-6.029, 4.819, 17.378], [-1.543, 0.541, 18.558], [-10.515, 0.536, 18.543], [-10.527, 3.41, 18.558], [-1.533, 3.413, 18.532], [-7.509, 0.553, 18.755], [-4.545, 0.555, 18.752], [-4.531, 3.398, 18.772], [-7.516, 3.393, 18.762], [-9.044, 4.816, 20.057], [-12.05, 1.973, 19.9], [-3.009, 4.823, 20.062], [-6.021, 1.978, 20.174], [-7.551, 3.393, 21.509], [-10.57, 0.56, 21.34], [-1.499, 3.388, 21.33], [-4.499, 0.535, 21.503], [-7.54, 0.529, 21.496], [-10.568, 3.386, 21.344], [-1.503, 0.573, 21.369], [-4.491, 3.394, 21.521], [-9.07, 1.934, 22.793], [-12.066, 4.854, 22.738], [-2.99, 1.957, 22.838], [-6.018, 4.792, 22.885]]}}], "notes_on_the_results": {"notes": ["the search could add or remove atoms at the chemical potentials given, as if from a reservoir, and the interface energy includes what that gained; had the two crystals been their only source, with pure elements left over or the alloy's proportions shifted, the same cells would give 1.21 J/m², or less if those elements reacted in turn", "the learned potential has this contact's own cell up to 4% from r²SCAN's, so its choice of cells, and the strain energy that the interface energy rests on, are less sure"]}, "run_times": ["structure search with the learned potential PET-MAD, 7 runs (95 to 199 atoms): 307 to 1,183 s each on 16 vCPUs (AMD EPYC, Intel Xeon).", "r²SCAN relaxation in our DFT code, 4 runs (95 to 199 atoms): 48 to 287 s each on 16 vCPUs (AMD EPYC).", "r²SCAN single point in our DFT code (95 atoms): 228 s on 16 vCPUs (AMD EPYC).", "r²SCAN single point in our DFT code, 3 runs (95 to 199 atoms): 64 to 276 s each on 16 vCPUs (AMD EPYC)."]}